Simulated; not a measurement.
{"formula": "RbKZn2Sb2", "space_group": "P-3m1", "property": "orbital make-up of the electronic states", "method": {"name": "r²SCAN+rVV10, with Löwdin's projections of the states", "program": "our DFT code", "known_error": "In our tests on 61 crystals, our DFT code and VASP agreed within 0.05 eV on a centre and 1 point on a share nine times in ten, but another choice of orbitals often changes a share by 10 to 60% of itself, and typically moves a centre by 0.1 eV, or by 0.3 for an early metal's d and 0.7 for a metal's p."}, "notes": ["Our DFT code projects the states on free atoms' orbitals, made orthogonal by Löwdin's method, and our own script averages over energy, so counts and shares are approximate.", "A shell's centre is the mean energy of the middle 80% of its filled states, over all its element's atoms, and its marks are the means around their 10% and 90% points. Its count includes its share of the bonds, so a formally empty shell has one too.", "In our tests against measurement (in arXiv:1505.05245 and arXiv:2007.11150), r²SCAN put the d states of Zn and Cd 1.6 to 3.2 eV too high.", "Energies are from the valence-band top, and states are counted down to −17 eV. A shell may have gaps between its marks, so its centre is a mean and needn't be a level. Weight in a distant band can pull a mark far out, and the centre too.", "The shares of the highest filled and the lowest empty state are means over any states that are degenerate with them. Those within 0.3 eV can differ, since a flatter band nearby can outweigh that state.", "These states are calculated without spin–orbit coupling, which would split Rb 4p and Sb 5p.", "The remaining notes are on the crystal's structure and ground state.", "Without spin–orbit coupling, a narrow gap in r²SCAN+rVV10 of a compound of Sb, Te, Hg or Tl can be too wide as well as too narrow.", "With spin–orbit coupling a gap in r²SCAN+rVV10 is usually too narrow, so it needn't be nearer the real one than the gap without."], "caution": "Some of these results are doubtful; see the notes after them.", "structure": {"cell": {"a": 4.519, "c": 10.738}, "sites": [["Rb", "1a", 0, 0, 0], ["K", "1b", 0, 0, 0.5], ["Zn", "2d", "1/3", "2/3", 0.2605], ["Sb", "2d", "1/3", "2/3", 0.7417]], "relaxed_in": "r²SCAN+rVV10", "starting_structure": "a calculated one from the Open Quantum Materials Database"}, "values": {"filled_shells": {"Rb 4p": {"electrons_per_atom": 6.0, "centre_eV": -11.93, "lower_mark_eV": -12.1, "upper_mark_eV": -11.8}, "K 3p": {"electrons_per_atom": 6.0, "centre_eV": -14.55, "lower_mark_eV": -14.6, "upper_mark_eV": -14.5}, "Zn 3d": {"electrons_per_atom": 10.0, "centre_eV": -7.3, "lower_mark_eV": -7.4, "upper_mark_eV": -7.0}, "Sb 5s": {"electrons_per_atom": 1.8, "centre_eV": -9.03, "lower_mark_eV": -9.8, "upper_mark_eV": -5.2}, "Sb 5p": {"electrons_per_atom": 4.6, "centre_eV": -1.91, "lower_mark_eV": -4.7, "upper_mark_eV": -0.8}}, "shares_within_0.3_eV_of_the_valence_band_top_percent": {"Sb 5p": 87, "Zn 3d": 3, "the rest": 10}, "shares_within_0.3_eV_of_the_conduction_band_bottom_percent": {"Sb 5s": 4, "Sb 5p": 2, "the rest": 93}, "shares_of_the_highest_filled_state_percent": {"Sb 5p": 88, "Zn 3d": 3, "the rest": 9}, "shares_of_the_lowest_empty_state_percent": {"Sb 5s": 44, "Zn 3d": 1, "the rest": 55}}, "ground_state": {"method": "r²SCAN+rVV10", "program": "our DFT code", "energy_above_hull_meV_per_atom": 0, "magnetic_order": "none"}, "notes_on_the_results": {"notes": ["The highest energy at which Rb 4p holds most of the states is −11.82 eV, and the next band begins 1.65 eV above that. The highest energy at which K 3p holds most of the states is −14.47 eV, and the next band begins 2.35 eV above that.", "The rest of the states lies in shells that aren't named, such as most elements' outer s, or in no orbital, as between the atoms. At the conduction-band bottom it is so large that the named shells are a poor description. Most metals' empty p shells aren't projected on, so their neighbours' counts and shares take in part of that weight."]}, "run_times": {"this_property": ["Our DFT code, r²SCAN+rVV10 single point with density of states (6 atoms, 147 k-points, 1,176-point k-mesh for the density of states): 11 s on 16 vCPUs (Intel Xeon)."]}}